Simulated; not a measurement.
{"formula": "Na4NpO4(OH)3·2H2O", "space_group": "P-1", "property": "spin–orbit splittings at the band edges", "method": {"name": "r²SCAN with spin–orbit coupling", "program": "dft", "known_error": "In our tests on 11 semiconductors with no atom heavier than tellurium, r²SCAN's split-off energies were typically 5% under the measured ones (in Carrier and Wei, arXiv:cond-mat/0403409), while its gaps are usually too narrow, and its spin splittings have had only one test against measurement (Sakano et al., arXiv:1205.3005)."}, "notes": ["The bands, and so the gap, were made self-consistent with spin–orbit coupling, with no atom moved.", "The crystal has an inversion, which with time reversal keeps every level twofold, so no band's spins are split.", "Coordinates of k are in the reciprocal axes of the conventional cell.", "The remaining notes are on the crystal's structure and ground state.", "Where empty 5f levels set the gap, that in r²SCAN can be far narrower than a hybrid functional's, and we haven't tested it against measurement.", "With spin–orbit coupling a gap in r²SCAN is usually too narrow, so it needn't be nearer the real one than the gap without."], "values": {"r²SCAN_gap_without_the_coupling_eV": 1.72, "r²SCAN_gap_with_the_coupling_eV": 1.46, "valence_top_at": "zone-boundary point k = (0.5, −0.5, 0)", "conduction_bottom_at": "zone-boundary point k = (0.5, −0.5, 0)", "valence_spin_splitting_meV": 0, "valence_spin_splitting_coefficient_α_eV_Å": 0, "conduction_spin_splitting_meV": 0, "conduction_spin_splitting_coefficient_α_eV_Å": 0}, "structure": {"cell": {"a": 5.928, "b": 8.036, "c": 10.856, "alpha": 104.14, "beta": 101.1, "gamma": 106.84}, "sites": [["Na", "2i", 0.0256, 0.2208, 0.0933], ["Na", "2i", 0.1124, 0.3536, 0.4235], ["Na", "2i", 0.2895, 0.0331, 0.5843], ["Na", "2i", 0.4461, 0.1589, 0.9243], ["Np", "2i", 0.1353, 0.9136, 0.2485], ["O", "2i", 0.0178, 0.1984, 0.5958], ["O", "2i", 0.0779, 0.9469, 0.7473], ["O", "2i", 0.1112, 0.2741, 0.8964], ["O", "2i", 0.25, 0.5791, 0.6367], ["O", "2i", 0.2561, 0.6343, 0.8827], ["O", "2i", 0.2905, 0.0361, 0.0924], ["O", "2i", 0.3181, 0.4511, 0.2787], ["O", "2i", 0.3533, 0.7806, 0.24], ["O", "2i", 0.3794, 0.1035, 0.3929], ["H", "2i", 0.093, 0.331, 0.629], ["H", "2i", 0.2087, 0.5119, 0.8916], ["H", "2i", 0.2528, 0.6142, 0.7858], ["H", "2i", 0.3517, 0.6859, 0.6213], ["H", "2i", 0.3308, 0.5694, 0.266], ["H", "2i", 0.428, 0.1472, 0.1441], ["H", "2i", 0.4904, 0.4546, 0.3095]], "relaxed_in": "r²SCAN", "starting_structure": "a measured one from the Crystallography Open Database"}, "ground_state": {"method": "r²SCAN", "program": "dft", "energy_above_hull_meV_per_atom": 1, "magnetic_order": "none"}, "notes_on_the_results": {"notes": ["Without the coupling, neither edge is a threefold level that lies clear of the other bands, so no split-off energy is given."]}, "run_times": {"this_property": ["r²SCAN+SOC single point with band energies (42 atoms, 24 k-points, with a search for the band edges over many further k-points): 24 min on 16 vCPUs (AMD EPYC)."]}}